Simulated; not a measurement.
{"formula": "Yb2CdS4", "space_group": "Fd-3m", "property": "relaxed structure and ground state", "method": {"name": "optB86b-vdW", "program": "VASP 6.6.1", "in_general": "The crystal is relaxed with density functional theory in VASP, a plane-wave PAW code, using optB86b-vdW, a nonlocal van der Waals functional, with spin. DFT starts from a learned potential's guess (PET-MAD or PET-OMat) where that lies near the starting structure, and from the starting structure too where the guess goes far. A few collinear magnetic orders are tried wherever a moment survives, and the relaxation keeps the starting symmetry unless such an order lowers it. All this is at 0 K, for perfectly ordered crystals, without zero-point energy, spin–orbit coupling or a Hubbard U. VASP gives the energies, forces and stresses, and our own optimiser moves the atoms and the cell, with the stress corrected for the finite cutoff.", "caveats": ["The ground state's runs didn't search the filling of the open d or f shell, so a state of lower energy, perhaps with a gap, may have been missed."]}, "notes": ["Yb's 4f electrons are in the valence. Functionals often place such levels poorly, and we haven't tested optB86b-vdW on them."], "structure": {"origin_choice": 2, "cell": {"a": 11.101}, "sites": [["Yb", "16c", 0, 0, 0], ["Cd", "8b", 0.375, 0.375, 0.375], ["S", "32e", 0.2429, 0.2429, 0.2429]], "relaxed_in": "optB86b-vdW", "starting_structure": "a calculated one from the Materials Project", "before_relaxation": {"space_group": "Fd-3m", "origin_choice": 2, "cell": {"a": 11.348}, "sites": [["Yb", "16c", 0, 0, 0], ["Cd", "8b", 0.375, 0.375, 0.375], ["S", "32e", 0.2451, 0.2451, 0.2451]]}}, "values": {"volume_Å3_per_atom": 24.43, "density_g_per_cm3": 5.7, "formation_energy_eV_per_atom": -1.437, "band_gap_eV": 0.0, "magnetic_order": "antiferromagnetic", "net_spin_moment_μB_per_formula_unit": 0.0, "largest_atomic_spin_moment_μB": 0.45}, "notes_on_the_results": {"notes": ["Relaxed Yb₂CdS₄: space group Fd-3m, 14 atoms in the primitive cell, 24.43 Å³ per atom, 5.70 g/cm³", "Neighbours: Yb has 6 S at 2.70 Å [YbS₆ octahedron, angles 87 to 93°]. Cd has 4 S at 2.54 Å [CdS₄ tetrahedron]. S has 1 Cd at 2.54 Å and 3 Yb at 2.70 Å. The shortest Yb–Yb distance is 3.92 Å.", "Formation energy: −1.437 eV per atom, from fcc Yb (space group Fm-3m), hcp Cd (space group P6_3/mmc) and orthorhombic S₈ (space group Fddd).", "Magnetism: undecided, since the lowest states are too close to rank with confidence. One has a net moment of 1.2 μB per formula unit, and the results here are for another, which is antiferromagnetic, with no net moment. Spins are opposed in 1/3 of the Yb–Yb pairs at 3.92 Å. The spins form (100) layers 2.8 Å apart, two up and two down. The moments within atomic spheres, whose radii are about 0.4 of each atom's shortest bond and so grow with it, are Yb ±0.45; S ±0.06 and ±0.03 μB. DFT often gives a metal weak moments that the real one lacks, so these may not be real.", "This is the lowest state found from 14 collinear starts. On the structure relaxed from parallel spins, rougher runs with fewer k-points give the states these energies in meV per Yb, by the share of Yb–Yb pairs that are opposed: parallel, 0; this order (1/3 at 3.92 Å and 2/3 at 6.80 Å), +1.1; half at 3.92 Å and half at 6.80 Å, +5.6; 2/3 at 3.92 Å and 2/3 at 6.80 Å, +8.0. With the full k-points, and relaxed only where that promised a gain, this state lies 2.2 meV per Yb below parallel spins. Relaxing this order promised next to no gain, so its structure is the one to which the parallel start relaxed. The list leaves out further states, from +8.4 up.", "Band gap (optB86b-vdW): none, so it is a metal. The density of states at the Fermi level, averaged over about 0.1 eV, is 1.39 per eV per atom."]}, "run_times": {"this_calculation": ["VASP, optB86b-vdW single point, 17 runs (14 atoms): from 95 s (4×4×4 k-mesh, light settings) to 51 min (3×3×3 k-mesh, spin-polarised, light settings) on 16 vCPUs, summing to 2.9 h.", "VASP, optB86b-vdW single point, 3 runs (28 atoms, spin-polarised): from 7.2 min (32 k-points, light settings) to 21 min (64 k-points) on 32 vCPUs, summing to 37 min.", "The learned potential PET-OMat, finite-difference Hessian to precondition DFT's relaxation (14 atoms): 10 s on 4 vCPUs (AMD EPYC).", "VASP, optB86b-vdW relaxation (14 atoms, 4×4×4 k-mesh, spin-polarised, 5 steps): 16 min on 16 vCPUs (AMD EPYC).", "VASP, optB86b-vdW single point with band energies (28 atoms, 64 k-points, bands at 42 k-points, spin-polarised): 43 min on 32 vCPUs (AMD EPYC).", "Together these used 94 vCPU-hours."]}}